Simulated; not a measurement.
{"formula": "Li2(UO2)3(P2O7)2", "space_group": "P-1", "property": "effective masses", "method": {"name": "r²SCAN without spin–orbit coupling or phonons, as the bare bands' conductivity masses, averaged over each edge's carriers at 300 K", "program": "The DFT code and BoltzTraP2 26.3.1"}, "notes": ["A carrier's mass is the harmonic mean over directions.", "The distance to the next band is the least at one k-point, among the states within 0.1 eV of the edge.", "A density-of-states mass gives the effective density of states at 300 K, and can lie under the conductivity mass where a band isn't parabolic.", "Values are capped at 50 mₑ. A heavier mass is only rough, and the interpolation's noise can make it far too light.", "In reality an actinide's 5f bands are much changed by spin–orbit coupling and by correlation, which are left out, so the figures for any edge that is made of them are only a rough guide.", "Coordinates of k are in the reciprocal axes of the conventional cell.", "The remaining notes are on the crystal's structure and ground state.", "Where empty 5f levels set the gap, that in r²SCAN can be far narrower than a hybrid functional's, and we haven't tested it against measurement.", "With spin–orbit coupling a gap in r²SCAN is usually too narrow, so it needn't be nearer the real one than the gap without."], "caution": "Some of these results are doubtful; see the notes after them.", "values": {"electron_mass_mₑ": "over 50", "electron_masses_by_direction_mₑ": {"at 4° from b": "over 50", "at 27° from [10−1]": "over 50", "at 25° from [101]": "over 50"}, "electron_density_of_states_mass_mₑ": 35, "effective_density_of_conduction_states_at_300_K_per_cm3": 5.3e+21, "conduction_bottom_at": "zone-boundary point k = (0.5, 0, −0.5)", "distance_to_the_next_conduction_band_eV": 0.01, "hole_mass_mₑ": 7.1, "hole_masses_by_direction_mₑ": {"at 14° from [1−10]": 4.9, "at 7° from [110]": 5.2, "at 10° from c": 40}, "hole_density_of_states_mass_mₑ": 8.0, "effective_density_of_valence_states_at_300_K_per_cm3": 5.7e+20, "valence_top_at": "zone-boundary point k = (0.5, −0.5, 0)", "distance_to_the_next_valence_band_eV": 0.0}, "structure": {"cell": {"a": 5.339, "b": 6.741, "c": 12.587, "alpha": 95.19, "beta": 99.17, "gamma": 110.84}, "sites": [["Li", "2i", 0.3853, 0.4304, 0.1888], ["U", "1a", 0, 0, 0], ["U", "2i", 0.1165, 0.6549, 0.3689], ["P", "2i", 0.0087, 0.1692, 0.3567], ["P", "2i", 0.4792, 0.0776, 0.8142], ["O", "2i", 0.0145, 0.3112, 0.4598], ["O", "2i", 0.0623, 0.2754, 0.0468], ["O", "2i", 0.1125, 0.992, 0.3726], ["O", "2i", 0.1537, 0.3271, 0.2869], ["O", "2i", 0.2266, 0.4509, 0.7104], ["O", "2i", 0.2831, 0.1201, 0.8795], ["O", "2i", 0.3094, 0.9365, 0.6991], ["O", "2i", 0.3194, 0.7176, 0.2122], ["O", "2i", 0.3769, 0.0586, 0.1324], ["O", "2i", 0.4534, 0.7471, 0.445]], "relaxed_in": "r²SCAN", "starting_structure": "a calculated one from the Materials Project"}, "ground_state": {"method": "r²SCAN", "program": "dft", "energy_above_hull_meV_per_atom": 0, "magnetic_order": "none"}, "notes_on_the_results": {"notes": ["The conduction band comes within 0.02 eV of its bottom at the zone-boundary point k = (0.5, −0.5, 0) too.", "Electrons, whose edge lies at the zone-boundary point k = (0.5, 0, −0.5): 88 mₑ at 4° from b, 590 at 27° from [10−1] and 1000 at 25° from [101], with a harmonic mean of 210. Their band comes within 0.02 eV of that edge at the zone-boundary point k = (0.5, −0.5, 0), where the gap counts as direct. Their density-of-states mass, with all bands and valleys, is 35.3 mₑ. At the edge's own wavevector, the next band lies 0.04 eV higher. Among the states within 0.1 eV of the edge, that vertical distance falls to about 0.01 eV."], "on_the_method": {"known_error": "We have no test on bands as narrow as its electrons' and holes', whose masses depend strongly on the functional, and whose real carriers often hop as small polarons."}}, "run_times": {"this_property": ["r²SCAN single point with band energies, 6 runs (29 atoms, 24 k-points): from 12 s (bands at 46 k-points) to 97 s (bands at 320 k-points) on 16 vCPUs (AMD EPYC), summing to 4.6 min.", "BoltzTraP2, band interpolation and Boltzmann transport (29 atoms, 18 bands, 371 irreducible k-points): 12 s on 4 vCPUs (Intel Xeon).", "Together these used 75 vCPU-minutes."]}}